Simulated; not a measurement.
{"formula": "CaMoO4", "space_group": "I4_1/amd", "property": "Raman spectrum", "method": {"name": "harmonic modes at Γ, from force constants, Born charges and Raman tensors by perturbation theory in r²SCAN, with Placzek's formula for a powder's areas at 532 nm and 300 K, off resonance", "program": "The DFT code, with our own scripts for the modes, their symmetries and their areas", "known_error": "In our tests on 40 insulators, half of 110 measured Raman lines were met within 1.4%, and nine in ten within 7%; the line of largest area was the one that is measured strongest in 8 of 10 crystals (whose spectra we took from memory), and no efficiency was set against a measured one."}, "notes": ["Strongest means of largest area. Widths aren't calculated, and a narrow line may stand taller.", "Only a few kinds of bond are examined in naming a mode's motion, so it may also stretch others.", "The remaining notes are on the crystal's structure and ground state.", "In a wide-gap oxide of Ti, V, Nb, Ta, Mo or W, the gap in r²SCAN is typically 0 to 15% below the measured edge of absorption, by our tests."], "caution": "The crystal's structure or ground state is in some doubt; see the notes after the results.", "structure": {"origin_choice": 2, "cell": {"a": 7.358, "c": 6.599}, "sites": [["Ca", "4a", 0, 0.75, 0.125], ["Mo", "4b", 0, 0.25, 0.375], ["O", "16h", 0, 0.0615, 0.2095]], "relaxed_in": "r²SCAN", "starting_structure": "a guess, made by putting other elements into another crystal's structure, and relaxing or resizing it with learned potentials"}, "values": {"lines_allowed_by_symmetry": 12, "strongest_line_cm-1": 946, "strongest_line_percent_of_area": 35, "strongest_line_efficiency_1e-9_per_cm_per_sr": 220, "total_efficiency_1e-9_per_cm_per_sr": 640, "lines": [{"frequency_cm-1": 89, "symmetry": "Eg", "area_percent_of_strongest": 1, "kinetic_energy_and_motion": "O 72%, Ca 21%; turns MoO₄ groups"}, {"frequency_cm-1": 102, "symmetry": "Eg", "area_percent_of_strongest": 2, "kinetic_energy_and_motion": "Mo 50%, O 45%; shifts MoO₄ groups"}, {"frequency_cm-1": 136, "symmetry": "B1g", "area_percent_of_strongest": 2, "kinetic_energy_and_motion": "Mo 56%, O 26%, Ca 18%; shifts MoO₄ groups"}, {"frequency_cm-1": 189, "symmetry": "B1g", "area_percent_of_strongest": 7, "kinetic_energy_and_motion": "Ca 80%"}, {"frequency_cm-1": 241, "symmetry": "Eg", "area_percent_of_strongest": 10, "kinetic_energy_and_motion": "Ca 73%, O 15%"}, {"frequency_cm-1": 273, "symmetry": "B2g", "area_percent_of_strongest": 33, "kinetic_energy_and_motion": "O 100%; bends MoO₄ groups"}, {"frequency_cm-1": 323, "symmetry": "A1g", "area_percent_of_strongest": 62, "kinetic_energy_and_motion": "O 100%; bends MoO₄ groups"}, {"frequency_cm-1": 346, "symmetry": "Eg", "area_percent_of_strongest": 5, "kinetic_energy_and_motion": "O 87%; bends MoO₄ groups"}, {"frequency_cm-1": 413, "symmetry": "B1g", "area_percent_of_strongest": 7, "kinetic_energy_and_motion": "O 82%, Mo 16%; bends MoO₄ groups"}, {"frequency_cm-1": 841, "symmetry": "B1g", "area_percent_of_strongest": 26, "kinetic_energy_and_motion": "O 80%, Mo 20%; stretches Mo–O antisymmetrically"}, {"frequency_cm-1": 871, "symmetry": "Eg", "area_percent_of_strongest": 30, "kinetic_energy_and_motion": "O 81%, Mo 19%; stretches Mo–O antisymmetrically"}, {"frequency_cm-1": 946, "symmetry": "A1g", "area_percent_of_strongest": 100, "kinetic_energy_and_motion": "O 100%; stretches Mo–O symmetrically"}], "optical_modes_by_where_symmetry_allows_them": {"Raman": "2A1g + 4B1g + B2g + 5Eg", "infrared": "3A2u + 4Eu", "neither Raman nor infrared": "A1u + A2g + B1u + 2B2u"}, "mean_electronic_permittivity": 3.22}, "ground_state": {"method": "r²SCAN", "program": "dft", "energy_above_hull_meV_per_atom": 43, "magnetic_order": "none"}, "notes_on_the_results": {"notes": ["In the vibration at 946 cm⁻¹, with the largest move of an atom taken as 0.1 Å, the first-order changes of length include +0.10 Å for Mo–O (1.77 Å long) and −0.09 to −0.01 Å for Ca–O (2.36 to 2.61 Å long, and changing most at 2.36).", "A separate calculation of its harmonic spectrum, by frozen waves, found no imaginary mode at its own wavevectors.", "The remaining notes are on the crystal's structure and ground state.", "The crystal lies 43 meV per atom above another structure of this formula, a measured one (COD 1570754) in space group I4_1/a."]}, "run_times": {"this_property": ["r²SCAN DFPT Γ-point phonons, permittivity and Born charges with their ground state (12 atoms, 45 k-points, further k-points of its own for the field's response): 22 s on 16 vCPUs (AMD EPYC).", "r²SCAN DFPT Raman tensors and χ⁽²⁾ with their ground state (12 atoms, 3×3×3 k-mesh, further k-points of its own for the field's response): 21 s on 16 vCPUs (Intel Xeon).", "Together these used 11 vCPU-minutes."]}}